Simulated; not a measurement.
{"formula": "Tl2CeSmS4", "space_group": "P2/m", "property": "effective masses", "method": {"name": "r²SCAN+rVV10 without spin–orbit coupling or phonons, as the bare bands' conductivity masses, averaged over each edge's carriers at 300 K", "program": "Our DFT code and BoltzTraP2 26.3.1"}, "notes": ["A carrier's mass is the harmonic mean over directions.", "The distance to the next band is the least at one k-point, among the states within 0.1 eV of the edge.", "A density-of-states mass is that of one band with both spins which would hold as many carriers.", "Spin–orbit coupling on its heavy atoms can change the masses markedly.", "Real 4f levels, which are left out, can lie within the gap, and then take the place of a band edge.", "The moments are held in their order, which a real crystal may have lost at 300 K. Another order, even of nearly the same energy, can halve or double a heavy mass.", "Values are capped at 50 mₑ. A heavier mass is only rough, and the interpolation's noise can make it far too light.", "Coordinates of k are in the reciprocal axes of the conventional cell.", "The remaining notes are on the crystal's structure and ground state.", "Sm is calculated as trivalent, with its 4f electrons held in the core, so their moment and levels are left out. Its PAW file is pslibrary's, regenerated with an added f projector that was set by agreement with VASP.", "r²SCAN leaves the 4f electron of trivalent Ce at the Fermi level, which can make an insulator a metal. A partly filled 4f shell has several states in r²SCAN, and a calculation can end in one that is up to 0.1 eV per atom above the lowest. Sm's empty 4f level may really lie below the conduction band, and narrow the gap.", "The ground state leaves out spin–orbit coupling, which may narrow or close its gap.", "Beside the open 4f shell of trivalent Ce, Eu or Yb, the gap in r²SCAN+rVV10 usually opens at the 4f levels, and was 4 to 8 times too narrow in our tests on five oxides.", "r²SCAN+rVV10 can choose the wrong magnetic order, or give one to a crystal that really has none."], "caution": "Some of these results are doubtful; see the notes after them.", "values": {"electron_mass_mₑ": 4.1, "electron_masses_by_direction_mₑ": {"at 11° from c": 3.4, "along b": 3.6, "at 11° from the normal to the bc plane": 6.0}, "electron_density_of_states_mass_mₑ": 4.0, "effective_density_of_conduction_states_at_300_K_per_cm3": 2e+20, "conduction_bottom_at": "zone-boundary point k = (0, 0.5, 0.5)", "distance_to_the_next_conduction_band_of_its_spin_eV": 0.0, "distance_to_the_conduction_bottom_of_the_other_spin_eV": 0.21, "hole_mass_mₑ": "over 50", "hole_masses_by_direction_mₑ": {"along b": 21, "at 4° from the normal to the ab plane": "over 50", "at 4° from a": "over 50"}, "hole_density_of_states_mass_mₑ": 13, "effective_density_of_valence_states_at_300_K_per_cm3": 1.1e+21, "valence_top_at": "zone-boundary point k = (0.5, 0.5, 0)", "distance_to_the_next_valence_band_of_its_spin_eV": 0.97, "distance_to_the_valence_top_of_the_other_spin_eV": 0.99}, "structure": {"cell": {"a": 7.17, "b": 4.137, "c": 7.786, "beta": 107.83}, "sites": [["Tl", "1a", 0, 0, 0], ["Tl", "1e", 0.5, 0.5, 0], ["Ce", "1f", 0, 0.5, 0.5], ["Sm", "1g", 0.5, 0, 0.5], ["S", "2m", 0.2399, 0, 0.7061], ["S", "2n", 0.2693, 0.5, 0.2952]], "relaxed_in": "r²SCAN+rVV10", "starting_structure": "a calculated one from the Alexandria database"}, "ground_state": {"method": "r²SCAN+rVV10", "program": "our DFT code", "energy_above_hull_meV_per_atom": 1, "magnetic_order_without_the_4f_moments_of_Sm": "ferromagnetic", "kind_of_order_is_decided_in_this_method": false}, "notes_on_the_results": {"notes": ["Holes, whose edge lies at the zone-boundary point k = (0.5, 0.5, 0): 20.7 mₑ along b, 150 at 4° from the normal to the ab plane and 450 at 4° from a, with a harmonic mean of 52. Their density-of-states mass, that of one band with both spins which would hold as many carriers as all their valleys do, is 12.6 mₑ. At the edge's own wavevector, the next band of its spin lies 1.55 eV lower. Among the states within 0.1 eV of the edge, that vertical distance falls to about 0.97 eV. The other spin's edge lies about 0.99 eV lower.", "HSE06 puts the conduction bottom at zone-boundary point k = (0.5, 0.5, −0.5), so the electrons' masses may differ from these.", "HSE06 puts the valence top at zone-boundary point k = (0, 0, 0.5), so the holes' masses may differ from these.", "The gap of these bands, 0.80 eV, is well under HSE06's, 2.30, so their edges may be other states than the real ones, or have other shapes.", "The conduction band may be cerium's 4f, which r²SCAN misplaces.", "The remaining notes are on the crystal's structure and ground state.", "The magnetic order is undecided, since the lowest states are too close to rank with confidence.", "The magnetic order is in doubt, since the runs that ranked the orders may have filled the orbitals differently."], "on_the_method": {"known_error": "We have no test on magnets or on bands as narrow as its electrons' and holes', whose masses depend strongly on the functional, and whose real carriers often hop as small polarons."}}, "run_times": {"this_property": ["Our DFT code, r²SCAN+rVV10 single point with band energies, 6 runs (8 atoms, 168 k-points, spin-polarised): from 23 s (bands at 24 k-points) to 2.3 min (bands at 75 k-points) on 16 vCPUs, summing to 6.6 min.", "BoltzTraP2, band interpolation and Boltzmann transport (8 atoms, 10 bands, 525 irreducible k-points): 38 s on 4 vCPUs (AMD EPYC).", "Together these used 1.8 vCPU-hours."]}}